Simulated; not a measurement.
{"formula": "Sr4Pt4Si", "space_group": "P4_2/n", "property": "orbital make-up of the electronic states", "method": {"name": "r²SCAN, with Löwdin's projections of the states", "program": "our DFT code", "known_error": "In our tests on 61 crystals, our DFT code and VASP agreed within 0.05 eV on a centre and 1 point on a share nine times in ten, but another choice of orbitals often changes a share by 10 to 60% of itself, and typically moves a centre by 0.1 eV, or by 0.3 for an early metal's d and 0.7 for a metal's p."}, "notes": ["Our DFT code projects the states on free atoms' orbitals, made orthogonal by Löwdin's method, and our own script averages over energy, so counts and shares are approximate.", "A shell's centre is the mean energy of the middle 80% of its filled states, over all its element's atoms, and its marks are the means around their 10% and 90% points. Its count includes its share of the bonds, so a formally empty shell has one too.", "Energies are from the Fermi level, and states are counted down to −12 eV, or −17 for Si 3p. A shell may have gaps between its marks, so its centre is a mean and needn't be a level. Weight in a distant band can pull a mark far out, and the centre too.", "Densities of states are of both spins, and are converged to about 5%, except beside narrow peaks and in dips. Those at the Fermi level are averaged over about 0.1 eV, so beside a steep edge they take in its tail.", "The rest of the states lies in shells that aren't named, such as most elements' outer s, or in no orbital, as between the atoms. Most metals' empty p shells aren't projected on, so their neighbours' counts and shares take in part of that weight.", "The empty d shell of Sr is projected on for the shares, and not for the counts.", "The d shell of Sr is wide enough to take in part of the neighbours' states, so its weight at the Fermi level can be too high.", "These states are calculated without spin–orbit coupling, which would split Pt 5d."], "structure": {"origin_choice": 2, "cell": {"a": 8.726, "c": 6.146}, "sites": [["Sr", "8g", 0.0366, 0.6828, 0.1087], ["Pt", "8g", 0.0353, 0.3665, 0.4022], ["Si", "2a", 0.25, 0.25, 0.25]], "relaxed_in": "r²SCAN", "starting_structure": "a calculated one from the Alexandria database"}, "values": {"filled_shells": {"Pt 5d": {"electrons_per_atom": 9.3, "centre_eV": -3.11, "lower_mark_eV": -4.5, "upper_mark_eV": -2.0}, "Si 3p": {"electrons_per_atom": 3.0, "centre_eV": -4.01, "lower_mark_eV": -5.8, "upper_mark_eV": -0.5}}, "states_at_the_fermi_level_per_eV_per_atom": 0.42, "mean_states_per_eV_per_atom_in_ranges_from_the_fermi_level": {"−1.5 to 0 eV": 0.37, "−0.3 to 0 eV": 0.47, "0 to 0.3 eV": 0.44, "0 to 1.5 eV": 0.49}, "shares_at_the_fermi_level_percent": {"Sr 4d": 35, "Pt 5d": 21, "Si 3p": 15, "the rest": 29}, "states_at_the_fermi_level_per_eV_per_atom_of_its_element": {"Sr 4d": 0.33, "Pt 5d": 0.2, "Si 3p": 0.55}}, "ground_state": {"method": "r²SCAN", "program": "our DFT code", "energy_above_hull_meV_per_atom": 64, "magnetic_order": "none"}, "notes_on_the_results": {"notes": ["Within 1.5 eV of the Fermi level the density of states, per eV and atom and averaged over about 0.1 eV, is highest (0.71) at +1.20 eV. Within 1.5 eV of the Fermi level it is lowest (0.17) at −1.15 eV."]}, "run_times": {"this_property": ["Our DFT code, r²SCAN single point with density of states, 2 runs (18 atoms, 96 k-points, 704-point k-mesh for the density of states): 82 to 97 s each on 16 vCPUs (Intel Xeon).", "Of these, the runs added for the analysis of the shells (methods run: r²SCAN) used 26 vCPU-minutes.", "Of these, the runs added for the analysis of the Fermi level (methods run: r²SCAN) used 22 vCPU-minutes.", "A calculation may also rest on runs that weren't added for it."]}}